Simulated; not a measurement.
{"formula": "ZnMn2SnO6", "space_group": "R3", "property": "band gap", "method": {"name": "HSE06, without phonons or spin–orbit coupling, but for the values that name the coupling", "program": "our DFT code", "known_error": "In our tests on 44 magnetic insulators of 3d metals, HSE06 missed the measured gap, mostly an edge of absorption, by 0.7 eV on average, and was usually too wide."}, "notes": ["The least direct gap is taken within one spin.", "HSE06's band edges were sought on its k-mesh, at points where the ground state's bands lie at or near their edges, and where its own levels pointed to a narrower gap. So a place that symmetry doesn't fix is usually taken from those bands, and is only rough.", "That is with the moments along c, and is only an estimate, since a magnet's band edges may be other states in the two methods.", "Coordinates of k are in the reciprocal axes of the conventional cell.", "The remaining notes are on the crystal's structure and ground state.", "r²SCAN+U can choose the wrong magnetic order, or give one to a crystal that really has none."], "structure": {"cell": {"a": 5.172, "c": 14.081}, "sites": [["Zn", "3a", 0, 0, 0], ["Mn", "3a", 0, 0, 0.2112], ["Mn", "3a", 0, 0, 0.7251], ["Sn", "3a", 0, 0, 0.5186], ["O", "9b", 0.0356, 0.6971, 0.2818], ["O", "9b", 0.0405, 0.376, 0.7905]], "relaxed_in": "r²SCAN+U (U = 1.7 eV on Mn)", "starting_structure": "a calculated one from the Alexandria database"}, "values": {"band_gap_eV": 1.52, "gap_type": "indirect", "valence_top_at": "zone-boundary point k = (0.5, 0, 0.5)", "conduction_bottom_at": "near k = (0.18, 0.22, 0.86)", "least_direct_gap_eV": 1.65, "least_direct_gap_at": "zone-boundary point k = (0.5, 0, 0.5)", "band_gap_with_spin_orbit_eV": 1.52, "sizes_of_the_largest_moments_within_atomic_spheres_μB": {"Mn": 4.09}}, "ground_state": {"method": "r²SCAN+U", "program": "our DFT code", "energy_above_hull_meV_per_atom": 88, "band_gap_eV": 0.73, "band_gap_with_spin_orbit_eV": 0.73, "magnetic_order": "ferromagnetic"}, "repeats": [{"of": "a hybrid functional", "report": ["VASP repeated HSE06 on the ground state's structure, at the same band edges, and found a gap of 1.53 eV. It ran on a coarse k-mesh. Its gap is corrected by the change in our DFT code's from that mesh to a finer one, which is under 0.01 eV and is included in that figure.", "Moments in HSE06: Mn1 2.90 (2.96 before), Mn2 4.09 (4.04 before) μB, with a net moment of 8.00 μB per formula unit."], "run_times": {"this_calculation": ["Our DFT code, HSE06 single point with band energies (10 atoms, 25 k-points, bands at 2 k-points, spin-polarised): 24 s on 16 vCPUs (AMD EPYC)."]}}], "notes_on_the_results": {"notes": ["Both edges belong to the majority spin.", "Spin–orbit coupling doesn't change the gap in r²SCAN+U on this structure, and so is taken not to change HSE06's."]}, "run_times": {"this_property": ["Our DFT code, HSE06 single point with band energies (10 atoms, 4×4×4 k-mesh, bands at 2 k-points, spin-polarised): 32 s on 16 vCPUs (AMD EPYC)."]}}